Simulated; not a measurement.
{"formula": "Sr5Al5Sb", "space_group": "P-6m2", "property": "electric field gradients and quadrupole couplings", "method": {"name": "r²SCAN", "program": "dft", "known_error": "In our tests on 74 crystals, 83 quadrupole couplings of various elements lay typically 10% from the measured ones, and within 25% four times in five, though small ones can be far off."}, "notes": ["The gradients are for atoms at rest. Vzz is the tensor's principal value of largest size. A coupling is the size of eQVzz/h, for the isotope's tabulated quadrupole moment Q (Stone, IAEA, INDC(NDS)-0833, 2021). A site's number counts its element's sites in the structure's order.", "Spin–orbit coupling is left out, which can move the gradients at and beside Sb. In our tests it moved some heavy elements' by next to nothing, and Bi's in Bi₂Se₃ by over half."], "caution": "The crystal's structure or ground state is in some doubt; see the notes after the results.", "values": {"sites": {"Sr1": {"Vzz_1e21_V_per_m2": -5.56, "asymmetry": 0.0, "isotope": "87Sr", "quadrupole_coupling_size_MHz": 41.0, "highest_NQR_line_MHz": 6.84}, "Sr2": {"Vzz_1e21_V_per_m2": 0.36, "asymmetry": 0.0, "isotope": "87Sr", "quadrupole_coupling_size_MHz": 2.69, "highest_NQR_line_MHz": 0.448}, "Sr3": {"Vzz_1e21_V_per_m2": -0.3, "asymmetry": 0.0, "isotope": "87Sr", "quadrupole_coupling_size_MHz": 2.19, "highest_NQR_line_MHz": 0.366}, "Al1": {"Vzz_1e21_V_per_m2": -0.65, "asymmetry": 0.0, "isotope": "27Al", "quadrupole_coupling_size_MHz": 2.29, "highest_NQR_line_MHz": 0.686}, "Al2": {"Vzz_1e21_V_per_m2": 0.76, "asymmetry": 0.65, "isotope": "27Al", "quadrupole_coupling_size_MHz": 2.71, "highest_NQR_line_MHz": 0.758}, "Sb": {"Vzz_1e21_V_per_m2": -2.81, "asymmetry": 0.0, "Vzz_axis": "along c (towards a neighbouring Sr)", "isotope": "121Sb", "quadrupole_coupling_size_MHz": 36.8, "highest_NQR_line_MHz": 11.1}}}, "structure": {"cell": {"a": 5.818, "c": 10.802}, "sites": [["Sr", "1a", 0, 0, 0], ["Sr", "2h", "1/3", "2/3", 0.3259], ["Sr", "2i", "2/3", "1/3", 0.2089], ["Al", "2g", 0, 0, 0.3077], ["Al", "3k", 0.8267, 0.1733, 0.5], ["Sb", "1c", "1/3", "2/3", 0]], "relaxed_in": "r²SCAN", "starting_structure": "a calculated one, made by putting other elements into a structure from the Materials Project or the Crystallography Open Database and relaxing it with the learned potential PET-OMat"}, "ground_state": {"method": "r²SCAN", "program": "dft", "energy_above_hull_meV_per_atom": 18, "magnetic_order": "none"}, "notes_on_the_results": {"notes": ["By Löwdin's projections, Sb's p orbital along the axis of Vzz holds 1.29 electrons, and the two across it 1.30 each on average. These counts move charge from anions to cations, so they compare only between sites with like neighbours, and to about 0.03 electron. In our tests an imbalance of under 0.2 electron followed the gradient poorly.", "At Sr1, Sr2, Sr3, Al1 and Al2, a coarser mesh of k-points may change the gradient by up to a quarter, or by 0.04 × 10²¹ V/m² where it is small.", "The remaining notes are on the crystal's structure and ground state.", "The ground state's bands, in r²SCAN, touch or overlap only slightly, and that functional can close a real gap."]}, "run_times": {"this_property": ["r²SCAN single point with electric field gradients (11 atoms, 726 k-points): 11 s on 16 vCPUs (AMD EPYC).", "r²SCAN single point with electric field gradients (11 atoms, 405 k-points): 18 s on 4 vCPUs (AMD EPYC).", "r²SCAN single point (11 atoms, 405 k-points): 28 s on 4 vCPUs (AMD EPYC).", "Together these used 6.0 vCPU-minutes."]}}